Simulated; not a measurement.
{"formula": "C8H6Cl4CuN4", "space_group": "P2_1/c", "property": "band gap and magnetic moments under pressure", "method": {"name": "r²SCAN+rVV10, from cells of slightly less and more volume with the shape and atoms relaxed, at 0 K", "program": "dft", "known_error": "In our tests of r²SCAN on nine mostly stiff crystals without moments, the gap's dE/d ln V was on average 1.0 eV from the measured one and its dE/dP 7 meV per GPa, though a soft crystal's error per GPa can be many times that, and those tests say nothing of a magnet's slopes."}, "notes": ["Its molecules, chains or layers are only weakly bound to one another, so the modulus, and any slope per GPa, is rough.", "The remaining notes are on the crystal's structure and ground state.", "r²SCAN binds monovalent Cu in halides too weakly against divalent Cu and the metal, by 0.3 to 0.5 eV for each Cu atom in our tests against measurement. So it makes the real CuCl, CuBr and CuI unstable, and halides with less Cu too stable.", "Without a U, the gap in r²SCAN+rVV10 of a compound with moments on an open d shell can be several times too narrow.", "r²SCAN+rVV10 can choose the wrong magnetic order, or give one to a crystal that really has none."], "caution": "Some of these results are doubtful; see the notes after them.", "values": {"gap_slope_with_pressure_meV_per_GPa": -20.1, "gap_slope_with_log_volume_eV": 0.32, "least_direct_gap_slope_with_log_volume_eV": 0.31, "log_moment_slope_with_log_volume": 0.07, "hydrostatic_bulk_modulus_GPa": 16.1}, "structure": {"cell": {"a": 3.661, "b": 9.796, "c": 15.956, "beta": 99.34}, "sites": [["Cu", "2a", 0, 0, 0], ["C", "4e", 0.0115, 0.1248, 0.1688], ["C", "4e", 0.04, 0.231, 0.2272], ["C", "4e", 0.1586, 0.2258, 0.568], ["C", "4e", 0.1947, 0.1235, 0.6294], ["N", "4e", 0.0665, 0.1485, 0.0891], ["N", "4e", 0.1313, 0.1426, 0.7073], ["H", "4e", 0.0127, 0.7147, 0.2086], ["H", "4e", 0.0591, 0.522, 0.3148], ["H", "4e", 0.2034, 0.2085, 0.5036], ["Cl", "4e", 0.3259, 0.5386, 0.103], ["Cl", "4e", 0.4384, 0.6274, 0.5823]], "relaxed_in": "r²SCAN+rVV10", "starting_structure": "a measured one from the Crystallography Open Database"}, "ground_state": {"method": "r²SCAN+rVV10", "program": "dft", "energy_above_hull_meV_per_atom": 276, "band_gap_eV": 1.43, "magnetic_order": "antiferromagnetic"}, "notes_on_the_results": {"notes": ["With 2% less and more volume (steps of 0.02 in ln V), and the shape and atoms relaxed, in the same magnetic order, the pressure changes by +0.35 and −0.30 GPa, which is a bulk modulus of 16.1 GPa. Each 1% of volume changes a by 0.51%, b by 0.11% and c by 0.37%, and the angles too.", "The r²SCAN+rVV10 gap changes by −7 meV when squeezed and by +6 meV when stretched, so dE/d ln V is 0.32 eV and dE/dP is −20.1 meV per GPa.", "The least direct gap changes by −7 meV when squeezed and by +6 meV when stretched, so its dE/d ln V is 0.31 eV and its dE/dP is −19.2 meV per GPa.", "The integral of the spin density's size, which is 0.05 μB per atom, changes by −0.13% when squeezed and by +0.13% when stretched, so d ln m/d ln V is 0.07.", "A slope of under 1 eV in the volume is within the method's error, so even its sign is unsure."]}, "run_times": {"this_property": ["r²SCAN+rVV10 relaxation in a fixed cell, 7 runs (92 atoms, 36 k-points, spin-polarised): from 48 s (2 steps) to 3.6 min (7 steps) on 16 vCPUs, summing to 14 min.", "r²SCAN+rVV10 single point with band energies, 3 runs (92 atoms, 36 k-points, spin-polarised): from 59 s (bands at 20 k-points) to 2.5 min (bands at 42 k-points) on 16 vCPUs, summing to 4.6 min.", "Together these used 5.1 vCPU-hours."]}}